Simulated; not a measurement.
{"formula": "La2PdAl", "space_group": "P4/mmm", "property": "relaxed structure and formation energy", "method": {"name": "r²SCAN", "program": "dft", "known_error": "On alloys and other crystals with few anions or none in our tests, it missed measured formation enthalpies by 0.05 eV per atom and volumes by 1.5% on average. Its competing phases and elements may have used any of our builds. Put on one zero, their energies agreed within 0.13 meV per atom in nine of ten, but about one magnetic run in fifty ended in another state."}, "notes": ["A learned potential took the relaxation's first steps, and DFT finished it. No distortion of lower symmetry was looked for, except any that an order of spins or orbitals brings, so the crystal may be unstable against one.", "The hull is built from a list of measured and predicted phases of these elements, in the same method. Most of those were relaxed by a learned potential and then loosely by DFT, which in a few left the potential's cell as it was.", "In our tests the cohesive energies of 22 transition metals missed by 0.4 eV per atom on average, and a compound carries its elements' errors in proportion.", "The states at the Fermi level are averaged over about 0.1 eV.", "The formation energy is relative to double hcp La, fcc Pd (ferromagnetic in r²SCAN, unlike the real metal; the moments lower that metal by about 10 meV per Pd atom) and fcc Al.", "Our list of phases has no other structure of this formula, so none was compared."], "values": {"formation_energy_eV_per_atom": -0.556, "energy_above_hull_meV_per_atom": 99, "cohesive_energy_eV_per_atom": 4.44, "band_gap_eV": 0.0, "states_at_fermi_level_per_eV_per_atom": 0.49, "unenhanced_sommerfeld_coefficient_mJ_per_K2_per_mol_of_atoms": 1.16, "density_g_per_cm3": 6.51, "volume_Å3_per_atom": 26.24, "magnetic_order": "none", "dimensions_of_bonding": 3, "is_polar": false, "nearest_neighbours_Å": {"La–Pd": 3.17, "La–Al": 3.32}, "neighbours": {"La": "4 Pd at 3.17 Å, 4 Al at 3.32 Å and 5 La (1 at 3.63 and 4 at 3.68 Å)", "Pd": "8 La at 3.17 Å [cube]", "Al": "8 La at 3.32 Å"}, "shortest_distances_of_other_pairs_Å": {"Pd–Pd": 3.68, "Al–Al": 3.68, "Pd–Al": 3.87}, "lowest_mixture_of_other_formulas": [{"formula": "LaAl", "space_group": "Cmcm", "share_of_atoms": 0.5, "formation_energy_eV_per_atom": -0.466, "structure_is_from": "the Materials Project"}, {"formula": "LaPd", "space_group": "Cmcm", "share_of_atoms": 0.5, "formation_energy_eV_per_atom": -0.844, "structure_is_from": "the Materials Project"}], "energy_above_that_mixture_meV_per_atom": 99}, "structure": {"cell": {"a": 3.684, "c": 7.733}, "sites": [["La", "2g", 0, 0, 0.2346], ["Pd", "1c", 0.5, 0.5, 0], ["Al", "1d", 0.5, 0.5, 0.5]], "relaxed_in": "r²SCAN", "before_relaxation": {"source": "a calculated one from the Alexandria database", "space_group": "P4/mmm", "cell": {"a": 3.696, "c": 7.691}, "sites": [["La", "2g", 0, 0, 0.2351], ["Pd", "1c", 0.5, 0.5, 0], ["Al", "1d", 0.5, 0.5, 0.5]]}}, "notes_on_the_results": {"notes": ["No lower state came from starting with parallel or opposed spins."]}, "run_times": {"relaxation_and_ground_state": ["The learned potential PET-MAD, first guess at the structure, which DFT may not use (4 atoms): 8 s on 4 vCPUs (Intel Xeon).", "r²SCAN single point, 11 runs: from 3 s (4 atoms, 294 k-points, light settings) to 15 s (8 atoms, 196 k-points, spin-polarised, light settings) on 4 vCPUs (AMD EPYC), summing to 78 s.", "r²SCAN relaxation (4 atoms, 384 k-points, 6 steps): 6 s on 4 vCPUs (AMD EPYC).", "r²SCAN relaxation (4 atoms, 1,944 k-points, 6 steps): 7 s on 16 vCPUs (AMD EPYC).", "r²SCAN single point with band energies (4 atoms, 432 k-points, bands at 205 k-points): 9 s on 4 vCPUs (AMD EPYC).", "Together these used 8.6 vCPU-minutes."]}}